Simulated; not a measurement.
{"formula": "BaBi2Te4", "space_group": "Cmcm", "property": "band gap under pressure", "method": {"name": "r²SCAN+rVV10, from cells of slightly less and more volume with the shape and atoms relaxed, at 0 K", "program": "dft", "known_error": "In our tests of r²SCAN on nine mostly stiff crystals without moments, the gap's dE/d ln V was on average 1.0 eV from the measured one and its dE/dP 7 meV per GPa, though a soft crystal's error per GPa can be many times that."}, "notes": ["The remaining notes are on the crystal's structure and ground state.", "Without spin–orbit coupling, the gap in r²SCAN+rVV10 of a compound of Pb, Bi or Po can be far wider than the real one, as it is in PbTe and Bi₂Te₃.", "With spin–orbit coupling a gap in r²SCAN+rVV10 is usually too narrow, so it needn't be nearer the real one than the gap without."], "caution": "Some of these results are doubtful; see the notes after them.", "structure": {"cell": {"a": 4.537, "b": 14.76, "c": 15.5}, "sites": [["Ba", "4c", 0, 0.1119, 0.25], ["Bi", "8f", 0, 0.365, 0.0686], ["Te", "4a", 0, 0, 0], ["Te", "4c", 0, 0.4426, 0.25], ["Te", "8f", 0, 0.2703, 0.6137]], "relaxed_in": "r²SCAN+rVV10", "starting_structure": "a calculated one from the Alexandria database"}, "values": {"gap_slope_with_pressure_meV_per_GPa": 9.9, "gap_slope_with_log_volume_eV": -0.4, "least_direct_gap_slope_with_log_volume_eV": 0.3, "hydrostatic_bulk_modulus_GPa": 40.5}, "ground_state": {"method": "r²SCAN+rVV10", "program": "dft", "energy_above_hull_meV_per_atom": 50, "band_gap_eV": 0.74, "band_gap_with_spin_orbit_eV": 0.0, "magnetic_order": "none"}, "notes_on_the_results": {"notes": ["With 2% less and more volume (steps of 0.02 in ln V), and the shape and atoms relaxed, the pressure changes by +0.85 and −0.77 GPa, which is a bulk modulus of 40.5 GPa. Each 1% of volume changes a by 0.28%, b by 0.36% and c by 0.37%.", "The r²SCAN+rVV10 gap changes by +8 meV when squeezed and by −8 meV when stretched, so dE/d ln V is −0.40 eV and dE/dP is 9.9 meV per GPa.", "The least direct gap changes by −8 meV when squeezed and by +4 meV when stretched, so its dE/d ln V is 0.30 eV and its dE/dP is −7.4 meV per GPa. The two sides differ, so that slope is rough.", "A slope of under 1 eV in the volume is within the method's error, so even its sign is unsure.", "Spin–orbit coupling closes the gap in r²SCAN+rVV10, so these values, which leave it out, may be far off.", "The remaining notes are on the crystal's structure and ground state.", "Spin–orbit coupling takes the ground state's density of states at the Fermi level from 0.00 to 0.07 per eV per atom."]}, "run_times": {"this_property": ["r²SCAN+rVV10 relaxation in a fixed cell, 8 runs (14 atoms, 80 k-points): from 9 s (2 steps) to 39 s (3 steps) on 16 vCPUs, summing to 2.5 min.", "r²SCAN+rVV10 single point with band energies, 3 runs (14 atoms, 48 k-points, bands at 32 k-points): 7 to 8 s each on 16 vCPUs (AMD EPYC), summing to 23 s.", "Together these used 46 vCPU-minutes."]}}